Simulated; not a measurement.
{"formula": "LiCaTmF6", "space_group": "P4_2nm", "property": "point defect", "of": {"defect": "Mg on Tm's site"}, "method": {"name": "r²SCAN supercell at one k-point, searched from several starting structures in PBEsol, corrected for its size, and set against HSE06's band edges", "program": "VASP 6.6.1, with our DFT code for the band edges and the permittivity, and pydefect 0.10.1 for the correction", "known_error": "Twenty-four acceptors' levels were 0.26 eV from measured ones on average, and mostly too deep; formation energies were 0.5 eV off for Schottky and Frenkel pairs, nearly all in halides, and a like calculation of neutral oxygen vacancies was 0.8 eV off."}, "notes": ["Charges from +1 to −1 were calculated, in a supercell of 72 atoms whose images lie 10.0 Å apart. There, at one mean-value k-point, away from Γ, VASP relaxed nine defect structures with PBEsol, and then, with r²SCAN, the best at each charge that the defect held. A relaxation stops, often at its first step in the second functional, once it is predicted to gain under 4 meV more in the first or 8 meV in the second, and that gain is counted. One that runs out of steps may have up to 50 meV left. The size correction (after Kumagai and Oba) uses a static permittivity of 7.3 to 8.4 by axis.", "Only the nearest neighbours are listed, so longer bonds may be left out.", "The remaining notes are on the crystal's structure and ground state.", "Tm is calculated as trivalent, with its 4f electrons held in the core, so their moment and levels are left out. Its PAW file is pslibrary's, regenerated with an added f projector that was set by agreement with VASP.", "Tm's empty 4f level may really lie below the conduction band, and narrow the gap.", "The gap in r²SCAN is usually too narrow, unless a real 4f level lies inside it."], "caution": "Some of these results are doubtful; see the notes after them.", "values": {"stable_charges": null, "transition_levels": null, "formation_energy_with_fermi_level_at_valence_band_top_eV": null, "formation_energy_with_fermi_level_in_mid_gap_eV": null}, "structure": {"cell": {"a": 4.992, "c": 10.065}, "sites": [["Li", "2a", 0, 0, 0], ["Ca", "2a", 0, 0, 0.3307], ["Tm", "2a", 0, 0, 0.6644], ["F", "4c", 0.1859, 0.1859, 0.8314], ["F", "4c", 0.1982, 0.1982, 0.1565], ["F", "4c", 0.2022, 0.2022, 0.5066]], "relaxed_in": "r²SCAN", "starting_structure": "a calculated one from the Alexandria database"}, "ground_state": {"method": "r²SCAN", "program": "our DFT code", "energy_above_hull_meV_per_atom": 112, "magnetic_order_without_4f_moments": "none"}, "notes_on_the_results": {"notes": ["The band edges are HSE06's, by our DFT code, 9.3 eV apart. Aligned by the mean electrostatic potential, HSE06's valence-band top lies 1.05 eV below r²SCAN's, and its conduction-band bottom 0.35 eV above r²SCAN's, whose gap is 7.84 eV with the supercell's settings. The 4f electrons of Tm are held in the core, so any band edge, level or trapping that they would bring is left out. Unless it is said below, a deep level stays put while those edges move, so its depth changes by that edge's shift.", "The defect's levels aren't settled, since at a charge of +1 a run didn't finish or didn't settle.", "The study goes on without counting those runs of the defect, so none of the numbers below is settled. As the Fermi level rises through the gap, the defect's charge goes from 0 to −1. (0/−1) lies 3.32 eV above the valence-band top and 5.93 eV below the conduction-band bottom: its hole traps itself on a pair of F that were 2.79 Å apart. That comes from the closed shell's own orbital, counted from the band edge, which avoids the self-interaction that spreads such a carrier. This level moves with that edge, so HSE06's shift is no part of its depth. A missing state could only deepen the acceptor level.", "At a charge of −1, it has 6 F at 2.02 Å, where Tm had 6 F at 2.13 Å. At a charge of 0 the defect has the trapped hole. It is shared by two F, which close from 2.79 to 2.00 Å and hold 60% and 38% of its orbital.", "Formation energy, not settled: −1.51 eV with the Fermi level in mid-gap (−0.21 eV at the valence-band top and −6.14 eV at the conduction-band bottom), under the conditions of growth that favour the defect most, with chemical potentials, counted from the elements at 0 K, of −9.33 eV for Mg and −15.07 eV for Tm, in equilibrium with F₂ gas at 1000 K and 1 bar, solid LiTmF₄ (structure by analogy), solid LiF from the Materials Project and solid MgF₂ from the Materials Project. Where the energy is below zero, the defect would form until it had moved the Fermi level. These energies put the crystal 112 meV per atom above its competing phases of other formulas, so it is taken as level with them, which narrows the chemical potentials' range or fixes them.", "At a charge of 0 the defect can capture an electron from the conduction-band bottom, which frees 5.93 eV. Its luminescence isn't settled, since its levels aren't, so these numbers are only for information. The atoms then move, by 12.1 amu^½ Å in mass-weighted distance, and give 2.92 eV to phonons, so the emission peaks at 3.01 eV. Of that relaxation, 0.71 eV is the correction for the cell's size, mostly for the ions' polarisation beyond it. The motion and its forces are only those within the cell. By the forces that set off that motion, the phonons' mean energy is 53 meV, and so the Huang–Rhys factor is 55. That makes the band 0.93 eV wide at half its height in the cold, and 1.06 eV at 300 K. The two states' parabolas cross 0.77 eV up, which is the classical barrier to capture without light. Any error in HSE06's gap passes into these energies.", "At a charge of +1 at least one starting structure didn't settle, or rearranged the whole cell, and is left out."]}, "run_times": {"this_property": ["Our DFT code, r²SCAN single point (18 atoms, 75 k-points): 27 s on 4 vCPUs (Intel Xeon).", "Our DFT code, HSE06 single point (18 atoms, 18 k-points): 24 s on 16 vCPUs (Intel Xeon).", "Our DFT code, r²SCAN single point with band energies (18 atoms, 64 k-points, bands at 4 k-points): 14 s on 4 vCPUs (Intel Xeon).", "Our DFT code, r²SCAN DFPT Γ-point phonons, permittivity and Born charges with their ground state (18 atoms, 75 k-points): 9.6 min on 16 vCPUs (Intel Xeon).", "pydefect, finite-size charge corrections, 16 runs: 2 to 3 s each on 4 vCPUs (Intel Xeon), summing to 37 s.", "Its runs, timed or not, include those on the perfect crystal, and any on an element, but not those behind its hull of competing phases."]}}